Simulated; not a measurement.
{"subject": "Diffusion of one Re adatom on Ta(110)", "series": ["Adatoms on Ta(110), in which the adatom changes", "Re adatoms on metals' bcc (110) faces, in which the substrate's metal changes"], "substrate": "The cell has Ta₆₄ and one adatom, in 11.41 × 11.41 Å at 109°, and is 22.5 Å high. It was cut from the bcc crystal (a = 3.294 Å in r²SCAN+rVV10), with close-packed rows along x, and its lowest 32 atoms are held. The clean slab was relaxed in each semilocal method, also from one random shake, which found nothing lower by over 0.02 eV. No other reconstruction was tried, whatever the real face does.", "method": {"r²SCAN+rVV10": "Plane-wave PAW in the DFT code, with a cutoff of 450 eV (the middle of a smooth one), 3 × 3 k-points centred on Γ, Gaussian smearing of 0.15 eV extrapolated to zero, and a dipole correction. Sites and saddles were run without spin, unless a test of each found a lower magnetic state. Each site and saddle is converged to 0.03 eV/Å on DFT's own forces, and each saddle's DFT curvature along its path is negative or nearly zero, unless a doubt says otherwise. Forces had an SCF tolerance of 1e-6 eV an atom, which is looser than the default. Each energy had the default, and the program's search for lower electronic states.", "PBEsol": "Converged in the same way at its own lattice constant (-0.4%), with a cutoff of 420 eV. Its points began at r²SCAN+rVV10's, and it had no search of its own for other sites or paths.", "RPBE": "Converged in the same way at its own lattice constant (+1.4%), with a cutoff of 420 eV. Its points began at r²SCAN+rVV10's, and it had no search of its own for other sites or paths.", "search": "The learned potential PET-MAD-S v1.6.0, corrected to this case's 9 r²SCAN+rVV10 points, proposed the structures. From 6 unlike places it found 1 site and traced 2 paths between sites, and 1 exchange with one surface atom, of which DFT followed the lowest if it came within about 0.6 eV of the hops. Every energy here is DFT's, but which sites a saddle joins, and the stability of each point in other directions, rest on that corrected potential. An exchange that DFT didn't follow can still end far below the adatom's lowest site.", "left_out": "The energies have no zero-point or thermal part, and no spin–orbit coupling. The cell is neutral, and the surface has no defects but those named."}, "known_errors": ["Against 87 measured barriers on flat faces, mostly of metals, r²SCAN+rVV10's median error is 26% (0.08 eV), more often too high than too low, which misses our mark of 20%. Between cases that share an adatom or a substrate and differ by over 0.1 eV, it has the right order in 169 of 186 pairs, with a mean error of 47% of the mean difference. The measurements have errors too, and those of different laboratories sometimes differ severalfold. On the 67 that all three have, the median errors are 25% in r²SCAN+rVV10, 26% in PBEsol and 19% in RPBE.", "Against 26 measured adsorption energies of metal atoms, nearly all on metals, r²SCAN+rVV10's median error is 26% (0.53 eV; always guessing the measured median gives 15%), and it binds too strongly in 21. That misses our mark of 10%.", "A harder search from other starts, begun on another potential, was made for 24 random cases of this sort. It changed none of 31 barriers by over 0.03 eV, and 2 more had a value in only one of the searches. Rearranged structures are only met by chance, and it met one over 0.1 eV below the usual search's lowest in 1 of those cases. In one its lowest site was 1.6 eV (20%) higher.", "In 15 random cases on flat metals, two more layers with a finer k-mesh and more vacuum changed barriers by a mean of 0.01 eV (2% of their mean size) and at most 0.03 eV, and adsorption energies by a mean of 0.04 eV (1% or less of their mean size) and at most 0.14 eV. In 1 case the larger cell gave no barrier. In one more the two cells' lowest sites were unlike structures, 2.8 eV apart.", "In 11 random cases on flat metals, a wider cell changed barriers by a mean of 0.01 eV (3% of their mean size) and at most 0.07 eV, and adsorption energies by a mean of 0.04 eV (1% of their mean size) and at most 0.11 eV. In one more the two cells' lowest sites were unlike structures, 1.1 eV apart."], "meanings": "An adsorption energy is from the clean slab and the free atom, and is negative where the atom binds. A barrier for hopping is the highest saddle on the lowest route that was found from the adatom's lowest site to a copy of it, less that site's energy. A structure counts as rearranged, and not as a site, if an atom of the slab has left its place, or if the adatom lies over 2 Å below where it would touch the slab from above (by covalent radii).", "energies_eV": {"barrier for hopping, in the easiest direction": {"r²SCAN+rVV10": 0.888, "PBEsol": 0.882, "RPBE": 0.858}, "adsorption energy": {"r²SCAN+rVV10": -7.033, "PBEsol": -7.67, "RPBE": -6.339}}, "agreement_between_methods": ["The barrier for hopping spans 0.030 eV among these 3 methods, or 3% of their mean size.", "The adsorption energy spans 1.331 eV among these 3 methods, or 19% of their mean size.", "They agree on the sign of each energy that more than one of them gives."], "rates_per_second": {"about": "At 25, 100, 250 and 400 °C, for crossing one copy of that saddle from the site that its barrier counts from, by transition-state theory with no tunnelling or recrossing. Every method takes r²SCAN+rVV10's prefactors, which treat the adatom alone, on a held slab, as a quantum harmonic oscillator. The prefactors haven't been checked against measurements, and an error of 0.1 eV in a barrier changes a rate 49-fold at 25 °C and 5.6-fold at 400 °C.", "hopping, in the easiest direction": {"prefactor": "2.0e12, 2.0e12, 2.0e12, 2.0e12 (from vibrations of 1.9, 3.7 and 5.3 THz at the site, and 3.6 and 5.6 THz across the saddle)", "r²SCAN+rVV10": "1.9e-3, 2.0e0, 5.4e3, 4.4e5", "PBEsol": "2.4e-3, 2.4e0, 6.2e3, 4.9e5", "RPBE": "6.1e-3, 5.0e0, 1.1e4, 7.4e5", "fastest_over_slowest": "3.2, 2.5, 1.9, 1.7"}}, "routes_in_r²SCAN+rVV10": {"barrier for hopping, in the easiest direction": "Routes of this height span the whole plane. On the corrected potential one of them has 1 move, of 2.9 Å, and advances by (2.9, 0.0) Å."}, "sites_and_saddles_in_r²SCAN+rVV10": {"lowest site": {"place": "a long bridge (the lattice's own site)", "nearest_neighbours_A": "2 Ta at 2.44, 2 Ta at 2.73", "height_over_the_clean_slab's_outermost_atom_A": 1.65, "most_displaced_atom_of_the_slab": "Ta, by 0.16 Å", "adatom's_Bader_charge_e": -1.03, "adatom's_Hirshfeld_moment_muB": 0.0, "change_in_the_work_function_eV": -0.3, "atoms_around_the_adatom_A": "Re 0.00 0.00 0.00; Ta 1.01 1.43 -1.71; Ta -1.01 -1.43 -1.71; Ta 1.86 -1.32 -1.50; Ta -1.86 1.32 -1.50; Ta 0.00 0.00 -3.96"}, "saddle of the hop": {"energy_over_the_lowest_site_eV": 0.888, "place": "a short bridge", "nearest_neighbours_A": "2 Ta at 2.39", "height_over_the_clean_slab's_outermost_atom_A": 1.76, "most_displaced_atom_of_the_slab": "Ta, by 0.25 Å", "adatom's_Bader_charge_e": -0.94, "adatom's_Hirshfeld_moment_muB": 0.0, "change_in_the_work_function_eV": -0.3, "adatom's_rough_share_of_the_motion_along_the_path": 0.93, "atoms_around_the_adatom_A": "Re 0.00 0.00 0.00; Ta -0.56 1.44 -1.82; Ta 0.56 -1.44 -1.82; Ta 2.22 1.21 -1.61; Ta -2.22 -1.22 -1.61; Ta -3.43 1.38 -1.73; Ta 3.44 -1.38 -1.73"}}, "clean_surface": {"work_function_eV": {"r²SCAN+rVV10": 4.99, "PBEsol": 4.88, "RPBE": 4.65}, "top_layer's_d_band_centre_from_the_Fermi_level_eV": {"r²SCAN+rVV10": {"Ta": 1.23}}}, "free_atom": {"moment_muB": {"r²SCAN+rVV10": 5.0, "PBEsol": 5.0, "RPBE": 5.0}}, "run_times": ["r²SCAN+rVV10 relaxation of a bulk metal in the DFT code (1 atoms): 12 s on 8 vCPUs (AMD EPYC).", "r²SCAN+rVV10 relaxation of a clean slab (64 atoms): 846 s on 16 vCPUs (AMD EPYC).", "search for sites and paths on the learned potential PET-MAD-S v1.6.0 (65 atoms): 103 s on 8 vCPUs (AMD EPYC).", "r²SCAN+rVV10 single points that steer the search in the DFT code, 3 runs (65 atoms): 12 to 28 s each on one H100.", "search for sites and paths on the learned potential PET-MAD-S v1.6.0, corrected to the DFT points so far, 2 runs (65 atoms): 112 to 152 s each on 8 vCPUs (AMD EPYC, Intel Xeon).", "r²SCAN+rVV10 points that settle a minimum, and its search for lower states, in the DFT code (65 atoms): 61 s on one H100.", "r²SCAN+rVV10 points that settle a saddle, and its search for lower states, in the DFT code (65 atoms): 62 s on one H100.", "r²SCAN+rVV10 single point of a clean slab, with the search for lower states, in the DFT code (64 atoms): 767 s on 16 vCPUs (AMD EPYC).", "r²SCAN+rVV10 states of a free atom in the DFT code (1 atoms): 34 s on 8 vCPUs (AMD EPYC).", "r²SCAN+rVV10 single points for the adatom's vibrations in the DFT code, 2 runs (65 atoms): 29 to 30 s each on one H100.", "PBEsol relaxation of a bulk metal in the DFT code (1 atoms): 8 s on 8 vCPUs (AMD EPYC).", "PBEsol relaxation of a clean slab, 2 runs (64 atoms): 30 to 420 s each on 16 vCPUs (AMD EPYC).", "PBEsol single point of a clean slab, with the search for lower states, in the DFT code (64 atoms): 391 s on 16 vCPUs (AMD EPYC).", "PBEsol states of a free atom in the DFT code (1 atoms): 11 s on 8 vCPUs (AMD EPYC).", "PBEsol points that settle a minimum, and its search for lower states, in the DFT code (65 atoms): 38 s on one H100.", "PBEsol points that settle a saddle, and its search for lower states, in the DFT code (65 atoms): 45 s on one H100.", "RPBE relaxation of a bulk metal in the DFT code (1 atoms): 9 s on 8 vCPUs (AMD EPYC).", "RPBE relaxation of a clean slab, 2 runs (64 atoms): 38 to 529 s each on 16 vCPUs (AMD EPYC).", "RPBE single point of a clean slab, with the search for lower states, in the DFT code (64 atoms): 413 s on 16 vCPUs (AMD EPYC).", "RPBE states of a free atom in the DFT code (1 atoms): 10 s on 8 vCPUs (AMD EPYC).", "RPBE points that settle a minimum, and its search for lower states, in the DFT code (65 atoms): 37 s on one H100.", "RPBE points that settle a saddle, and its search for lower states, in the DFT code (65 atoms): 44 s on one H100."]}